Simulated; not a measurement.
{"formula": "Sn2O(CN2)", "space_group": "Pccn", "property": "point defect", "of": {"defect": "interstitial O"}, "method": {"name": "HSE06 supercell at one k-point, with the atoms held where r²SCAN left them after a search in PBEsol, and corrected for its size", "program": "VASP 6.6.1, with our DFT code for the band gap and the permittivities, and pydefect 0.10.1 for the correction"}, "notes": ["Charges from 0 to −2 were calculated, in a supercell of 96 atoms whose images lie 11.1 Å apart. There, at one mean-value k-point, away from Γ, VASP relaxed nine defect structures with PBEsol, and then, with r²SCAN, the best at each charge that the defect held. A relaxation stops, often at its first step in the second functional, once it is predicted to gain under 4 meV more in the first or 8 meV in the second, and that gain is counted. One that runs out of steps may have up to 50 meV left. The size correction (after Kumagai and Oba) uses a static permittivity of 12 to 69 by axis.", "VASP then ran HSE06 on four of the defect's structures and on the perfect cell, with the atoms held. Those are the states that were stable in r²SCAN or might become so, and the hybrid hasn't tested any other charge. The valence-band top is the perfect cell's highest level, moved by r²SCAN's step from its k-point to the true top, and the gap of 2.0 eV is HSE06's by our DFT code. These values leave out spin–orbit coupling, which hardly changes the ground state's gap.", "Only its likeliest places were calculated, so a lower one may have been missed. Only the nearest neighbours are listed, so longer bonds may be left out.", "The remaining notes are on the crystal's structure and ground state.", "The gap in r²SCAN is typically 20 to 30% too narrow, by our tests."], "values": {"host_band_gap_eV": 2.0, "stable_charges": [0, -2], "further_charges_may_be_stable": true, "transition_levels": [{"charges": "0/-2", "above_valence_band_eV": 0.83, "below_conduction_band_eV": 1.17}]}, "structure": {"cell": {"a": 5.46, "b": 13.506, "c": 5.561}, "sites": [["Sn", "8e", 0.0476, 0.1505, 0.4651], ["C", "4a", 0, 0, 0], ["O", "4c", 0.25, 0.25, 0.2504], ["N", "8e", 0.1231, 0.0665, 0.0874]], "relaxed_in": "r²SCAN", "starting_structure": "a calculated one from the Materials Cloud three-dimensional crystals database, as copied in the data set Massive Atomic Diversity"}, "ground_state": {"method": "r²SCAN", "program": "our DFT code", "energy_above_hull_meV_per_atom": 78, "magnetic_order": "none"}, "notes_on_the_results": {"notes": ["As the Fermi level rises through the gap, the defect's charge goes from 0 to −2. (0/−2) lies 0.83 eV above the valence-band top and 1.17 eV below the conduction-band bottom. It takes more than one electron at once (negative U), and there the charge −1 lies 0.56 eV higher. No positive state was found to be stable in the gap.", "Counting from the valence-band top, the study from r²SCAN's energies, in the same gap, has (0/−2) at 0.74 eV.", "At a charge of −2, it has 4 Sn at 2.24 to 2.32 Å and 2 O at 2.72 Å. At a charge of 0, it has 2 Sn at 1.91 to 2.18 Å.", "No run was made at a positive charge, since the search stops where PBEsol shows no level of the defect's own for more holes, so such a state isn't ruled out."], "on_the_method": {"known_error": "This sort of defect wasn't checked systematically, but donors' levels deeper than 0.1 eV were 0.3 eV from measured ones on average, and anion vacancies' 0.5 eV."}}, "run_times": {"this_property": ["Our DFT code, r²SCAN single point (24 atoms, 24 k-points): 17 s on 4 vCPUs (AMD EPYC).", "Our DFT code, HSE06 single point with band energies (24 atoms, 24 k-points, bands at 3 k-points): 3.6 min on 16 vCPUs (AMD EPYC).", "Our DFT code, r²SCAN single point with band energies (24 atoms, 64 k-points, bands at 4 k-points): 27 s on 4 vCPUs (AMD EPYC).", "Our DFT code, r²SCAN DFPT Γ-point phonons, permittivity and Born charges with their ground state (24 atoms, 40 k-points, further k-points of its own for the field's response): 1.8 min on 16 vCPUs (AMD EPYC).", "Our DFT code, r²SCAN DFPT Γ-point phonons with their ground state (24 atoms, 168 k-points): 3.5 min on 16 vCPUs (AMD EPYC).", "pydefect, finite-size charge corrections, 17 runs: 2 to 7 s each on 4 vCPUs, summing to 66 s.", "Its runs, timed or not, include those on the perfect crystal, and the semilocal search for the defect's structures."]}}